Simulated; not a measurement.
{"formula": "SrVSbO6", "space_group": "P-31c", "property": "refractive index and optical absorption", "method": {"name": "r²SCAN by independent particles, moved to HSE06's gap, without excitons, local fields, phonons or spin–orbit coupling", "program": "dft", "known_error": "In our tests on 54 crystals with direct gaps over 1.2 eV, it missed the refractive index measured below the gap by 3% on average, while Abbe numbers were about a quarter too high, and absorption near the edge was often only half the measured."}, "notes": ["If p, d or f levels of Sb form a band edge, spin–orbit coupling mixes them, which can brighten a weak or forbidden transition, though not one that parity forbids, and can shrink the spread between polarisations.", "The onsets share the error of HSE06's gap. In our tests on 25 oxides of early transition metals to which it gave 2 to 4 eV, HSE06 missed the measured gap, mostly an edge of absorption, by 0.4 eV on average, and was usually too wide.", "The remaining notes are on the crystal's structure and ground state.", "In our tests on thirteen oxides of pentavalent V, the gap in r²SCAN was from 13% narrower than the measured one to 30% wider, and more often wider."], "structure": {"cell": {"a": 5.16, "c": 10.686}, "sites": [["Sr", "2b", 0, 0, 0], ["V", "2c", "1/3", "2/3", 0.25], ["Sb", "2d", "2/3", "1/3", 0.25], ["O", "12i", 0.0142, 0.393, 0.149]], "relaxed_in": "r²SCAN", "starting_structure": "a calculated one from the Alexandria database"}, "values": {"refractive_index_at_long_wavelengths": 2.09, "electronic_permittivity": 4.39, "refractive_index_at_589_nm": 2.2, "refractive_index_at_589_nm_by_polarisation": {"across c": 2.25, "along c": 2.09}, "birefringence_at_long_wavelengths": 0.134, "birefringence_at_589_nm": 0.157, "abbe_number": 13, "onset_of_direct_absorption_at_1_per_μm_eV": 3.42, "onset_above_band_gap_eV": 0.18, "onset_of_direct_absorption_at_10_per_μm_eV": 3.71, "direct_absorption_at_589_nm_per_μm": 0, "efficiency_of_an_ideal_solar_cell_0.5_μm_thick_by_direct_absorption_percent": 1.6}, "ground_state": {"method": "r²SCAN", "program": "dft", "energy_above_hull_meV_per_atom": 82, "magnetic_order": "none"}, "notes_on_the_results": {"notes": ["Every transition is moved up by 1.12 eV, which makes the least direct gap 3.28 eV, as in HSE06. The band gap in HSE06 is 3.24 eV, and without phonons nothing is absorbed between the two.", "The transition across r²SCAN's least direct gap, at Γ, is weak: its Kane energy 2|p|²/m is 0.03 eV, as a mean over polarisations (0.04 across c and 0.00 along c). That is summed over the 2 transitions within about 0.03 eV of the lowest. The first transition at that point whose mean Kane energy is 1 eV or more lies 0.68 eV higher.", "Some polarisation reaches 1 per μm at 3.40 eV, and at 3.52 eV all of them do, a spread of 0.12 eV. By axis, it is first reached at 3.40 eV across c and 3.52 eV along c.", "Up to 10 eV, the mean ε₂, smoothed, has peaks of 6.4 at 4.2 eV, 3.9 at 5.1 eV, 5.9 at 7.3 eV and 3.8 at 8.6 eV."]}, "run_times": {"this_property": ["HSE06 single point with band energies (18 atoms, 48 k-points, bands at 4 k-points): 45 s on 16 vCPUs (AMD EPYC).", "r²SCAN single point with independent-particle optics, 2 runs (18 atoms, 75 k-points): 17 s (1 k-point for the optics, 46 empty bands) and 4.5 min (74 empty bands) on 4 vCPUs (AMD EPYC).", "Together these used 31 vCPU-minutes."]}}